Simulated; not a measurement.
{"reaction": "Hf(SiH3)(NMe2)3 → Hf(SiH3)(NMe2)2 + NMe2", "what": "Loss of NMe2 from tris(dimethylamido)(silyl)hafnium as a radical, in the gas", "ligands": {"SiH3": "silyl", "NMe2": "dimethylamido"}, "about": "Each species is calculated as one uncharged molecule in vacuum, in its lowest form found, whatever its form in a real solid, liquid or vapour. Molecules are chosen to fill series, and some have never been made.", "series": ["Loss of NMe2 from M(SiH3)(NMe2)3 as a radical, in the gas", "Loss of X from Hf(SiH3)X3 as a radical, in the gas", "Loss of NMe2 from Hf(NMe2)3Z as a radical, in the gas"], "method": {"program": "The DFT code, in Gaussian basis sets, with all electrons and scalar relativity (X2C).", "structures": "Shapes, conformers and spins were searched with the learned potential OrbMol-v2. The lowest few of each spin were then relaxed in PBE0-D3(BJ), which also gave the harmonic vibrations. That used x2c-TZVPPall on C and H, and the energies' basis on other atoms.", "energies": "Single points on those structures, each with a search for lower electronic states, in x2c-TZVPPall (quadruple zeta from K on) with added diffuse functions, and with no counterpoise correction. Open shells are unrestricted, and so is a singlet where that lowers it. Each species has the spin that is lowest in ωB97M-V, which is the main method. ωB97M(2) is a double hybrid. Its second-order term can fail badly for a partly filled d shell, above all in the first row.", "CCSD(T)": "On restricted Hartree–Fock orbitals, in x2c-TZVPPall, plus MP2's change on going to x2c-QZVPPall with added diffuse functions. Hf to Hg instead have cc-pwCVTZ-PP and cc-pwCVQZ-PP, with core potentials. The valence is correlated, with any shells just under it, and the rest is frozen. It isn't extrapolated to a complete basis.", "thermal_terms": "An ideal gas at 1 bar, of rigid rotors with PBE0-D3(BJ)'s unscaled harmonic vibrations. The entropy of modes under about 100 cm⁻¹ is damped by Grimme's formula. Only one conformer counts, so entropies and free energies of floppy molecules are rough. All the methods share these terms, and the spin–orbit shift.", "charges_and_bond_orders": "Intrinsic charges and spin populations come from the DFT code's own form of intrinsic atomic orbitals, and bond orders are Wiberg–Mayer indices in similar orbitals.", "spin_orbit_coupling": "Its shift is that of self-consistent two-component PBE0, in a triple-zeta basis with spin–orbit core potentials on heavy atoms. A light degenerate radical has its first-order lowering instead, and a free F, Cl or Br atom has its hydride's shift plus that lowering (an atom's from the DFT code's built-in PBE atom)."}, "check_against_measurements": "This reaction counts as unchecked, as the check had too few cases like it. On 30 measured transition metals' bond enthalpies (nearly all to F, Cl or methyl, and none of them to Zr or Hf), ωB97M-V is off by a mean of 18 kJ/mol (4.8%), and passes the marks that were set beforehand.", "check_of_the_search": "Of 139 random reactions that were searched again, with 2.5 times the effort and other random starts, 0 of 263 species and 2 of 32 saddles came out over 4 kJ/mol lower. The largest fall in a barrier was 41 kJ/mol (13%). The reaction enthalpies moved by a mean of 0.1 kJ/mol (0.04%). That leaves out 1 whose repeat hadn't ended.", "products_less_reactants": {"enthalpy_at_298_K_kJ_per_mol": {"ωB97M-V": 423.3, "PBE0-D3(BJ)": 404.6, "r²SCAN-D4": 395.2, "ωB97M(2)": 433.8, "CCSD(T)": 431.3}, "agreement": "The 5 values agree on its sign. They span 39 kJ/mol, or 9% of ωB97M-V's.", "its_parts_kJ_per_mol": {"ωB97M-V electronic energy": 434.7, "spin–orbit shift": -0.3, "PBE0-D3(BJ) zero-point energy": -13.8, "heating to 298 K": 2.7}, "PBE0-D3(BJ)_entropy_at_298_K_J_per_mol_K": 214, "ωB97M-V_Gibbs_energy_at_1_bar_kJ_per_mol": {"298 K": 359, "500 K": 316, "700 K": 273}, "D3(BJ)_dispersion's_part_of_PBE0's_value_kJ_per_mol": 20.8}, "the_broken_bond_in_PBE0-D3(BJ)": {"ligand": "NMe2", "distances_Å": {"Hf–N": 2.011}, "bond_order": 1.05, "relaxed_force_constant_N_per_m": 324, "ligand's_intrinsic_charge_e": -0.26, "ligand's_Bader_charge_e": -0.57, "electronic_energy_to_part_the_unrelaxed_fragments_kJ_per_mol": 434, "their_relaxation_afterwards_kJ_per_mol": {"the rest": -16, "the ligand": -2}}, "ceilings_on_the_rate": {"method": "A rough ceiling, as no path was searched: the equilibrium constant, times the rate at which the two products would rejoin if every collision of hard spheres 5 Å across did so, and at most kT/h. A barrier to rejoining, a change of spin or the need to line up makes the real rate lower, perhaps by powers of ten. It's the forward rate alone, in the high-pressure limit, so a small molecule at a reactor's pressure can be far slower, and a surface far faster. The rates aren't checked against measurements, and an error of 10 kJ/mol changes one 8-fold at 300 °C. The methods share their entropies, whose error can be tenfold too, and isn't in the spread.", "200 °C": {"log10_of_the_rate_per_s": {"ωB97M-V": -25.7, "PBE0-D3(BJ)": -23.6, "r²SCAN-D4": -22.6, "ωB97M(2)": -26.9, "CCSD(T)": -26.6}, "spread_across_methods_in_powers_of_ten": 4.3, "in_ωB97M-V": {"set_by": "the products' parting", "ΔH_kJ_per_mol": 422, "log10_of_the_prefactor_of_exp(−ΔH/RT)_per_s": 20.9}}, "300 °C": {"log10_of_the_rate_per_s": {"ωB97M-V": -17.6, "PBE0-D3(BJ)": -15.9, "r²SCAN-D4": -15.0, "ωB97M(2)": -18.6, "CCSD(T)": -18.3}, "spread_across_methods_in_powers_of_ten": 3.5, "in_ωB97M-V": {"set_by": "the products' parting", "ΔH_kJ_per_mol": 421, "log10_of_the_prefactor_of_exp(−ΔH/RT)_per_s": 20.7}}, "400 °C": {"log10_of_the_rate_per_s": {"ωB97M-V": -11.9, "PBE0-D3(BJ)": -10.5, "r²SCAN-D4": -9.7, "ωB97M(2)": -12.7, "CCSD(T)": -12.5}, "spread_across_methods_in_powers_of_ten": 3.0, "in_ωB97M-V": {"set_by": "the products' parting", "ΔH_kJ_per_mol": 419, "log10_of_the_prefactor_of_exp(−ΔH/RT)_per_s": 20.6}}}, "species": [{"species": "Hf(SiH3)(NMe2)3", "name": "tris(dimethylamido)(silyl)hafnium", "formula": "C6H21HfN3Si", "spin": "singlet", "starts_relaxed": {"by the learned potential": 32, "by DFT, until clearly higher": 1}, "in_PBE0-D3(BJ)": {"bonds_to_the_centre": [{"ligand": "SiH3", "count": 1, "distances_Å": {"Hf–Si": 2.749}, "bond_order": 0.79, "relaxed_force_constant_N_per_m": 102, "ligand's_intrinsic_charge_e": -0.42}, {"ligand": "NMe2", "count": 3, "distances_Å": {"Hf–N": 2.011}, "bond_order": 1.05, "relaxed_force_constant_N_per_m": 324, "ligand's_intrinsic_charge_e": -0.26}], "angles_degrees": {"N–Hf–N": [113], "N–Hf–Si": [106]}, "centre's_charge_e": {"intrinsic": 1.21, "Bader": 2.25}, "dipole_moment_D": 3.9, "highest_filled_level_eV": -6.31, "orbital_gap_eV": 5.91, "zero_point_energy_kJ_per_mol": 703.4, "entropy_at_298_K_J_per_mol_K": 586, "strongest_harmonic_infrared_bands_[cm⁻¹,km/mol]": [[857, 270], [979, 319], [2135, 380], [2982, 372], [3022, 189]], "atoms_Å": "Hf 0.000 0.000 0.000; Si -1.765 -0.032 2.107; H -1.924 1.288 2.803; H -3.165 -0.422 1.732; H -1.399 -0.986 3.205; C 2.175 -1.062 1.599; N 1.828 0.113 0.830; C 2.862 1.112 0.841; H 3.062 -1.570 1.198; H 2.372 -0.815 2.651; H 1.351 -1.789 1.600; H 2.568 1.979 0.248; H 3.079 1.458 1.861; H 3.801 0.725 0.422; C 0.479 -2.903 -1.218; N -0.310 -1.723 -0.990; C -1.623 -1.800 -1.593; H 1.462 -2.806 -0.754; H -0.004 -3.799 -0.804; H 0.635 -3.083 -2.290; H -2.198 -2.651 -1.207; H -2.212 -0.900 -1.370; H -1.569 -1.896 -2.686; C -1.019 1.834 -2.395; N -0.478 1.628 -1.078; C -0.247 2.867 -0.367; H -0.341 2.433 -3.019; H -1.176 0.880 -2.901; H -1.981 2.362 -2.360; H 0.129 2.673 0.647; H -1.171 3.447 -0.250; H 0.491 3.502 -0.876"}}, {"species": "Hf(SiH3)(NMe2)2", "name": "bis(dimethylamido)(silyl)hafnium", "formula": "C4H15HfN2Si", "spin": "doublet", "⟨S²⟩_in_ωB97M-V": 0.752, "starts_relaxed": {"by the learned potential": 32, "by DFT, until clearly higher": 2}, "in_PBE0-D3(BJ)": {"bonds_to_the_centre": [{"ligand": "SiH3", "count": 1, "distances_Å": {"Hf–Si": 2.784}, "bond_order": 0.81, "relaxed_force_constant_N_per_m": 99, "ligand's_intrinsic_charge_e": -0.41}, {"ligand": "NMe2", "count": 2, "distances_Å": {"Hf–N": 1.995}, "bond_order": 1.1, "relaxed_force_constant_N_per_m": 342, "ligand's_intrinsic_charge_e": -0.25}], "angles_degrees": {"N–Hf–N": [121], "N–Hf–Si": [119, 120]}, "centre's_charge_e": {"intrinsic": 0.91, "Bader": 1.72}, "centre's_intrinsic_spin_population": 1.04, "dipole_moment_D": 3.53, "highest_filled_level_eV": -4.4, "orbital_gap_eV": 3.03, "zero_point_energy_kJ_per_mol": 486.8, "entropy_at_298_K_J_per_mol_K": 522, "strongest_harmonic_infrared_bands_[cm⁻¹,km/mol]": [[850, 259], [972, 176], [2139, 171], [2987, 207], [3029, 188]], "atoms_Å": "Hf 0.000 0.000 0.000; Si -1.317 -2.110 -1.251; H -1.444 -3.365 -0.441; H -0.657 -2.543 -2.526; H -2.721 -1.768 -1.650; C 0.378 -1.473 2.472; N 0.648 -0.184 1.878; C 1.337 0.720 2.759; H 1.301 -1.989 2.764; H -0.263 -1.387 3.360; H -0.145 -2.129 1.762; H 2.310 0.315 3.070; H 0.755 0.920 3.668; H 1.521 1.677 2.266; C -0.150 1.575 -2.398; N 0.316 1.675 -1.034; C 0.902 2.949 -0.719; H -0.933 2.310 -2.620; H 0.665 1.709 -3.120; H -0.583 0.581 -2.590; H 1.775 3.160 -1.351; H 0.185 3.769 -0.859; H 1.233 2.975 0.322"}}, {"species": "NMe2", "name": "dimethylaminyl radical", "formula": "C2H6N", "smiles": "C[N]C", "spin": "doublet", "⟨S²⟩_in_ωB97M-V": 0.754}], "run_times": ["search over shapes, conformers and spins, with the learned potential OrbMol-v2, 3 runs (9 to 32 atoms): 11 to 276 s each on 4 vCPUs (AMD EPYC).", "PBE0-D3(BJ) relaxations and vibrations, in the DFT code (32 atoms): 668 s on 16 vCPUs (AMD EPYC).", "single points in four functionals, with PBE0's charges and bond orders, in the DFT code (32 atoms): 269 s on 16 vCPUs (AMD EPYC).", "PBE0-D3(BJ) relaxations and vibrations, in the DFT code (23 atoms): 1,374 s on 8 vCPUs (AMD EPYC).", "single points in four functionals, with PBE0's charges and bond orders, in the DFT code (23 atoms): 505 s on 8 vCPUs (AMD EPYC).", "PBE0-D3(BJ) relaxations and vibrations, in the DFT code (9 atoms): 16 s on 4 vCPUs (AMD EPYC).", "single points in four functionals, with PBE0's charges and bond orders, in the DFT code (9 atoms): 31 s on 4 vCPUs (AMD EPYC).", "PBE0 single points without and with spin–orbit coupling, in the DFT code (32 atoms): 32 s on 16 vCPUs (AMD EPYC).", "CCSD(T) in a triple-zeta basis, and MP2 in a quadruple-zeta one, in the DFT code, 2 runs (23 to 32 atoms): 75 to 82 s each on one H200.", "PBE0 single points without and with spin–orbit coupling, in the DFT code (23 atoms): 239 s on 8 vCPUs (AMD EPYC).", "PBE0 single points without and with spin–orbit coupling, in the DFT code (9 atoms): 23 s on 4 vCPUs (AMD EPYC).", "CCSD(T) in a triple-zeta basis, and MP2 in a quadruple-zeta one, in the DFT code (9 atoms): 28 s on 8 vCPUs (AMD EPYC).", "PBE0-D3(BJ) single points of the two unrelaxed fragments, in the DFT code (23 atoms): 40 s on 8 vCPUs (AMD EPYC)."]}